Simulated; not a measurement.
{"formula": "RbYHgS3", "space_group": "Cmcm", "property": "spin–orbit splittings at the band edges", "method": {"name": "r²SCAN with spin–orbit coupling", "program": "dft", "known_error": "In our tests on 11 semiconductors with no atom heavier than tellurium, r²SCAN's split-off energies were typically 5% under the measured ones (in Carrier and Wei, arXiv:cond-mat/0403409), while its gaps are usually too narrow, and its spin splittings have had only one test against measurement (Sakano et al., arXiv:1205.3005)."}, "notes": ["The bands, and so the gap, were made self-consistent with spin–orbit coupling, with no atom moved.", "The crystal has an inversion, which with time reversal keeps every level twofold, so no band's spins are split.", "The remaining notes are on the crystal's structure and ground state.", "The gap in r²SCAN+rVV10 is typically 20 to 30% too narrow, by our tests."], "values": {"r²SCAN_gap_without_the_coupling_eV": 2.37, "r²SCAN_gap_with_the_coupling_eV": 2.34, "valence_top_at": "Γ", "conduction_bottom_at": "Γ", "valence_spin_splitting_meV": 0, "valence_spin_splitting_coefficient_α_eV_Å": 0, "conduction_spin_splitting_meV": 0, "conduction_spin_splitting_coefficient_α_eV_Å": 0}, "structure": {"cell": {"a": 4.095, "b": 14.645, "c": 10.637}, "sites": [["Rb", "4c", 0, 0.2633, 0.25], ["Y", "4a", 0, 0, 0], ["Hg", "4c", 0, 0.5557, 0.25], ["S", "4c", 0, 0.9412, 0.25], ["S", "8f", 0, 0.3748, 0.5398]], "relaxed_in": "r²SCAN+rVV10", "starting_structure": "a calculated one from the Open Quantum Materials Database"}, "ground_state": {"method": "r²SCAN+rVV10", "program": "dft", "energy_above_hull_meV_per_atom": 33, "magnetic_order": "none"}, "notes_on_the_results": {"notes": ["Without the coupling, neither edge is a threefold level that lies clear of the other bands, so no split-off energy is given."]}, "run_times": {"this_property": ["r²SCAN single point, 2 runs (12 atoms): 20 s (48 k-points) and 25 s (144 k-points) on 4 vCPUs (Intel Xeon).", "r²SCAN single point with band energies (12 atoms, 48 k-points, bands at 52 k-points): 10 s on 16 vCPUs (Intel Xeon).", "r²SCAN single point with band energies (12 atoms, 48 k-points, bands at 4 k-points): 18 s on 4 vCPUs (Intel Xeon).", "r²SCAN+SOC single point with band energies (12 atoms, 48 k-points, with a search for the band edges over many further k-points): 16 s on 16 vCPUs (Intel Xeon).", "Together these used 11 vCPU-minutes."]}}